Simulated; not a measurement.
{"formula": "CaLaNi6Pd2B2", "space_group": "P6/mmm", "property": "electric field gradients and quadrupole couplings", "method": {"name": "r²SCAN", "program": "our DFT code", "known_error": "In our tests on 74 crystals, 83 quadrupole couplings of various elements lay typically 10% from the measured ones, and within 25% four times in five, though small ones can be far off."}, "notes": ["The gradients are for atoms at rest. Vzz is the tensor's principal value of largest size. A coupling is the size of eQVzz/h, for the isotope's tabulated quadrupole moment Q (Stone, IAEA, INDC(NDS)-0833, 2021).", "The gradient at Pd is what is left of large parts that cancel. In our repeats of gradients over 0.3 × 10²¹ V/m² that passed our other checks, our DFT code's and VASP's sizes differed by over a quarter at 3 of 36 sites of Pd and 12 of 55 of Pt.", "The gradient at Ni is less sure than the known error says. In our repeats of gradients over 0.3 × 10²¹ V/m² that passed our other checks, our DFT code's and VASP's sizes differed by over a quarter at 17 of 48 sites of Ni and 12 of 44 of Ir, against 4% of all others."], "caution": "Some of these results are doubtful; see the notes after them.", "structure": {"cell": {"a": 5.119, "c": 7.078}, "sites": [["Ca", "1a", 0, 0, 0], ["La", "1b", 0, 0, 0.5], ["Ni", "6i", 0.5, 0, 0.19], ["Pd", "2d", "1/3", "2/3", 0.5], ["B", "2c", "1/3", "2/3", 0]], "relaxed_in": "r²SCAN", "starting_structure": "a calculated one from the Open Quantum Materials Database"}, "values": {"sites": {"Ca": {"Vzz_1e21_V_per_m2": 4.26, "asymmetry": 0.0, "isotope": "43Ca", "quadrupole_coupling_size_MHz": 4.2, "highest_NQR_line_MHz": 0.9}, "La": {"Vzz_1e21_V_per_m2": 11.6, "asymmetry": 0.0, "isotope": "139La", "quadrupole_coupling_size_MHz": 58.0, "highest_NQR_line_MHz": 12.4}, "Ni": {"Vzz_1e21_V_per_m2": -3.48, "asymmetry": 0.67, "isotope": "61Ni", "quadrupole_coupling_size_MHz": 13.6, "highest_NQR_line_MHz": 7.31}, "Pd": {"Vzz_1e21_V_per_m2": -10.4, "asymmetry": 0.0, "isotope": "105Pd", "quadrupole_coupling_size_MHz": 167, "highest_NQR_line_MHz": 50.0}, "B": {"Vzz_1e21_V_per_m2": -0.52, "asymmetry": 0.0, "Vzz_axis": "along c", "isotope": "11B", "quadrupole_coupling_size_MHz": 0.512, "highest_NQR_line_MHz": 0.256}}}, "ground_state": {"method": "r²SCAN", "program": "our DFT code", "energy_above_hull_meV_per_atom": 0, "magnetic_order": "none"}, "notes_on_the_results": {"notes": ["By Löwdin's projections, B's p orbital along the axis of Vzz holds 1.02 electrons, and the two across it 0.91 each on average. These counts move charge from anions to cations, so they compare only between sites with like neighbours, and to about 0.03 electron. In our tests an imbalance of under 0.2 electron followed the gradient poorly.", "At Ca, La, Ni and Pd, a coarser mesh of k-points may change the gradient by up to a quarter, or by 0.04 × 10²¹ V/m² where it is small."]}, "run_times": {"this_property": ["Our DFT code, r²SCAN single point with electric field gradients, 2 runs (12 atoms): 23 s (700 k-points) and 33 s (1,323 k-points) on 4 vCPUs (AMD EPYC).", "Our DFT code, r²SCAN single point (12 atoms, 700 k-points): 22 s on 4 vCPUs (AMD EPYC).", "Together these used 5.2 vCPU-minutes."]}}